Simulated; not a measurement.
{"formula": "InGaO3", "space_group": "R-3", "property": "point defect", "of": {"defect": "interstitial O"}, "method": {"name": "HSE06 supercell at one k-point, with the atoms held where r²SCAN left them after a search in PBEsol, and corrected for its size", "program": "VASP 6.6.1, with our DFT code for the band gap and the permittivities, and pydefect 0.10.1 for the correction", "known_error": "This sort of defect wasn't checked systematically, but donors' levels deeper than 0.1 eV were 0.3 eV from measured ones on average, and anion vacancies' 0.5 eV."}, "notes": ["Charges from +4 to −2 were calculated, in a supercell of 80 atoms whose images lie 10.5 Å apart. There, at one mean-value k-point, away from Γ, VASP relaxed 25 defect structures with PBEsol, and then, with r²SCAN, the best at each charge that the defect held. A relaxation stops, often at its first step in the second functional, once it is predicted to gain under 4 meV more in the first or 8 meV in the second, and that gain is counted. One that runs out of steps may have up to 50 meV left. The size correction (after Kumagai and Oba) uses a static permittivity of 12.1 to 16.2 by axis.", "VASP then ran HSE06 on six of the defect's structures and on the perfect cell, with the atoms held. Those are the states that were stable in r²SCAN or might become so, and the hybrid hasn't tested any other charge. The valence-band top is the perfect cell's highest level, moved by r²SCAN's step from its k-point to the true top, and the gap of 3.4 eV is HSE06's by our DFT code.", "Each charge's spin was chosen in PBEsol, at a k-point that splits degenerate levels, so a higher one may be the true one. Only its likeliest places were calculated, so a lower one may have been missed. Only the nearest neighbours are listed, so longer bonds may be left out.", "The remaining notes are on the crystal's structure and ground state.", "The gap of an oxide of Zn, Cd, In or tetravalent Sn in r²SCAN is often half the real one."], "caution": "Some of these results are doubtful; see the notes after them.", "values": {"host_band_gap_eV": 3.42, "stable_charges": [3, 2, 1, 0, -2], "transition_levels": [{"charges": "+3/+2", "above_valence_band_eV": 0.1, "below_conduction_band_eV": 3.32}, {"charges": "+2/+1", "above_valence_band_eV": 1.01, "below_conduction_band_eV": 2.41}, {"charges": "+1/0", "above_valence_band_eV": 1.02, "below_conduction_band_eV": 2.39}, {"charges": "0/-2", "above_valence_band_eV": 3.29, "below_conduction_band_eV": 0.13}]}, "structure": {"cell": {"a": 5.226, "c": 14.113}, "sites": [["In", "6c", 0, 0, 0.1382], ["Ga", "6c", 0, 0, 0.3504], ["O", "18f", 0.0223, 0.3797, 0.9216]], "relaxed_in": "r²SCAN", "starting_structure": "a calculated one from the Alexandria database"}, "ground_state": {"method": "r²SCAN", "program": "our DFT code", "energy_above_hull_meV_per_atom": 44, "magnetic_order": "none"}, "notes_on_the_results": {"notes": ["As the Fermi level rises through the gap, the defect's charge goes from +3 to +2, then +1, then 0, then −2. (+3/+2) lies 0.10 eV above the valence-band top and 3.32 eV below the conduction-band bottom. (+2/+1) lies 1.01 eV above the valence-band top and 2.41 eV below the conduction-band bottom. (+1/0) lies 1.02 eV above the valence-band top and 2.39 eV below the conduction-band bottom. (0/−2) lies 3.29 eV above the valence-band top and 0.13 eV below the conduction-band bottom. It takes more than one electron at once (negative U), and there the charge −1 lies 0.28 eV higher.", "Counting from the valence-band top, the study from r²SCAN's energies, in the same gap, has (+3/+2) at 0.47 eV; (+2/+1) at 0.68 eV; (+1/0) at 1.17 eV; (0/−2) at 3.21 eV.", "At a charge of −2, it has 2 Ga at 2.00 to 2.20 Å, 2 In at 2.15 to 2.19 Å and 2 O at 2.37 Å, and one O atom has moved 1.2 Å away from it. At a charge of 0, it has 1 O at 1.51 Å. At a charge of +1, with one unpaired electron and 77% of the atoms' spin on two O, it has 1 O at 1.41 Å. At a charge of +2, it has 2 O at 1.45 to 1.48 Å. At a charge of +3, with one unpaired electron and 69% of the atoms' spin on two O, it has 2 O at 1.44 Å.", "At a charge of +1, HSE06 leaves a force of 2.2 eV/Å, net of any in the perfect cell, on an atom, so that state might gain up to some tenths of an eV by relaxing.", "That near the valence-band top, and at so high a charge, (+3/+2) may not lie in the gap at all, given the error of the correction for the cell's size. That near the conduction-band bottom, and at so high a charge, (0/−2) may not lie in the gap at all, given the error of the correction for the cell's size.", "The charge +1 is stable by only 0.01 eV, which is within this method's error, so it may not be stable at all. In the study in r²SCAN, the last hole at a charge of +3 is bound hardly more deeply, if at all, than one that traps itself in the perfect crystal, which gains 0.46 eV with its self-interaction avoided. So it may belong or pass to the host, and that charge may not be stable. HSE06 often makes so wide a gap too narrow, by a few tenths of an eV or, in the widest, by over 2 eV, so levels may lie further from one edge or both than is given, and one just inside the true gap may be missed.", "The remaining notes are on the crystal's structure and ground state.", "The crystal lies 44 meV per atom above another structure of this formula, a measured one (COD 4031807) in space group P6_3/mmc."]}, "run_times": {"this_property": ["Our DFT code, r²SCAN single point (10 atoms, 98 k-points): 7 s on 4 vCPUs (AMD EPYC).", "Our DFT code, HSE06 single point with band energies (10 atoms, 98 k-points, bands at 3 k-points): 50 s on 16 vCPUs (AMD EPYC).", "Our DFT code, r²SCAN single point with band energies (10 atoms, 196 k-points, bands at 4 k-points): 9 s on 4 vCPUs (AMD EPYC).", "Our DFT code, r²SCAN DFPT Γ-point phonons, permittivity and Born charges with their ground state (10 atoms, 5×5×5 k-mesh, further k-points of its own for the field's response): 31 s on 16 vCPUs (AMD EPYC).", "pydefect, finite-size charge corrections, 30 runs: 2 to 3 s each on 4 vCPUs (AMD EPYC), summing to 67 s.", "Its runs, timed or not, include those on the perfect crystal, and the semilocal search for the defect's structures."]}}